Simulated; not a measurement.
{"material": "C2/c Nb₂O₅(100) on Fm-3m Pd(111)", "what": "A dielectric film's permittivity, and the inverse capacitance of its ideal interface, calculated in r²SCAN+rVV10", "check_against_measurements": "The interface capacitance from this method failed its check against measurements, so it is only an ideal, abrupt interface's and shouldn't be taken for a real device's. On six measured capacitors it did worse than guessing, being about 60 m²/F too low for two of amorphous Al₂O₃, for which sapphire stood in, and from 7 too low to 9 too high for the others. The permittivities were far better than guessing, but also missed the bars that were set beforehand: the static one through a few crystals with soft modes, and the electronic one narrowly.", "cell": {"method": "Both lattices are from r²SCAN+rVV10 in VASP, and the electrode is strained to fit the film. This is the pair's smallest fit, whose faces needn't be those that would grow. The learned potential PET-MAD, with D3's dispersion, relaxed 32 placings and chose the endings and how the two lie. r²SCAN+rVV10 in our DFT code then relaxed the stack to 0.01 eV/Å, within any symmetry that it nearly had, and with the electrode's last 3 Å held where that potential left it. The DFT runs have no spin. It wasn't searched for unstable modes, and nothing tests whether the two would react.", "film": {"bulk_lattice_lengths_A": [12.77, 4.868, 5.545], "atoms": 56, "thickness_between_outer_atoms_A": 23.6, "plane_at_the_interface_before_relaxing": "2 O"}, "electrode": {"bulk_lattice_lengths_A": [3.897, 3.897, 3.897], "atoms": 20, "thickness_between_outer_atoms_A": 8.9, "plane_at_the_interface_before_relaxing": "4 Pd", "strain_in_the_plane": "+2.0% and +0.6%"}, "shortest_distance_across": "2.10 Å, from the electrode's Pd to the film's O"}, "with_frozen_ions": {"method": "r²SCAN+rVV10, with electrons and then holes drawn in by a charged sheet over the film. The ions are frozen.", "program": "our DFT code", "no_value": "The gate changed the filling of the film's own levels by more than our limit, which is 2% of the added carriers, with both electrons and holes. That says nothing of a real stack's leakage, since this functional's gaps are too narrow and the levels may belong to the film's cut faces."}, "bulk_crystal": {"method": "The dielectric response of the film's bulk crystal in r²SCAN+rVV10, along the film's normal, at 0 K and in a fixed cell", "program": "our DFT code", "known_error": "Against measurements, the electronic value was 5% too high on average (41 crystals). The static one was a median of 5% off (43), but up to 60% too high where a mode is soft, and over three times too high in rutile.", "pressure_at_this_lattice_GPa": 0.1, "static_permittivity": 39.3, "electronic_permittivity": 5.78}, "structure": {"about": "As relaxed above. The first 56 atoms are the film's.", "cell_in_the_plane_A": [[4.868, 0.0], [0.0, 5.545]], "symbols": "O O Nb Nb O O O O O O Nb Nb O O O O Nb Nb O O O O O O Nb Nb O O O O Nb Nb O O O O O O Nb Nb O O O O Nb Nb O O O O O O Nb Nb O O Pd Pd Pd Pd Pd Pd Pd Pd Pd Pd Pd Pd Pd Pd Pd Pd Pd Pd Pd Pd", "positions_A": "2.48 3.44 40.53; 2.14 0.66 40.53; 3.39 1.81 39.74; 1.23 4.58 39.74; 4.63 0.40 39.71; -0.01 3.17 39.72; 1.81 4.70 37.94; 2.81 1.92 37.94; 0.15 1.06 36.61; 4.47 3.83 36.61; 1.13 5.14 36.22; 3.49 2.37 36.22; 1.96 3.26 35.40; 2.66 0.49 35.40; 0.23 4.98 34.31; 4.40 2.20 34.31; 1.05 3.10 33.49; 3.57 0.32 33.49; 2.03 1.64 33.11; 2.59 4.41 33.11; 4.26 0.79 31.77; 0.36 3.57 31.77; 2.59 2.72 30.44; 2.03 5.50 30.44; 3.57 1.26 30.05; 1.05 4.04 30.05; 4.39 4.93 29.24; 0.23 2.15 29.24; 2.66 1.10 28.15; 1.96 3.87 28.15; 3.48 4.76 27.33; 1.13 1.99 27.33; 4.46 3.30 26.95; 0.15 0.53 26.95; 1.82 2.46 25.61; 2.79 5.23 25.61; 0.15 4.39 24.28; 4.47 1.62 24.27; 1.14 2.93 23.89; 3.49 0.15 23.89; 1.96 1.05 23.07; 2.66 3.82 23.07; 0.23 2.77 21.98; 4.39 -0.01 21.98; 1.06 0.88 21.19; 3.57 3.66 21.15; 2.03 4.97 20.77; 2.59 2.20 20.77; 4.24 4.11 19.43; 0.36 1.35 19.46; 2.55 0.38 17.79; 2.09 3.13 17.84; 3.60 4.38 17.64; 1.02 1.61 17.71; 4.50 2.67 16.93; 0.17 5.45 16.95; 4.02 1.22 6.00; 4.84 5.37 8.23; 3.23 2.60 10.43; 4.07 1.22 12.63; 2.47 1.23 14.89; 4.02 3.99 6.00; 4.84 2.60 8.23; 3.23 5.38 10.42; 4.07 4.00 12.63; 2.52 4.01 14.91; 1.59 2.60 6.00; 2.40 1.22 8.23; 0.80 3.98 10.44; 1.62 2.61 12.66; 0.04 2.62 14.86; 1.59 5.38 6.00; 2.40 3.99 8.23; 0.80 1.22 10.43; 1.64 5.38 12.64; 0.07 5.39 14.85"}, "run_times": ["structure search with the learned potential PET-MAD and D3 (76 atoms): 115 s on 16 vCPUs (Intel Xeon).", "r²SCAN+rVV10 relaxation of the stack in our DFT code (76 atoms): 590 s on 16 vCPUs (AMD EPYC).", "r²SCAN+rVV10 gating of the stack with frozen ions in our DFT code, 2 runs (76 atoms): 454 to 458 s each on 16 vCPUs (AMD EPYC).", "r²SCAN+rVV10 dielectric response of the bulk crystal in our DFT code (14 atoms): 146 s on 16 vCPUs (AMD EPYC)."]}